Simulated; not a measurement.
{"formula": "Sr2AuIn", "space_group": "P4/mmm", "property": "Bader charges", "method": {"name": "r²SCAN, with Bader's analysis of the density", "program": "our DFT code", "known_error": "In our tests on over 100 crystals, our DFT code's and VASP's mean charges of an element differed by 0.01 e in the median, and by about 0.3 e at most, in perchlorates, where our DFT code's match a calculation with all the electrons."}, "notes": ["A Bader charge is not an oxidation state: in a salt it's usually smaller, and in an alloy it also counts how the atoms share the space.", "Our own script averages the atoms' charges, and gives any maximum of the density on a bond between two like atoms of a non-metal or metalloid to those atoms.", "Electrons between the atoms, as in an electride, count as an atom's unless the density has a maximum there.", "The values leave out spin–orbit coupling."], "structure": {"cell": {"a": 3.829, "c": 8.319}, "sites": [["Sr", "2g", 0, 0, 0.2291], ["Au", "1c", 0.5, 0.5, 0], ["In", "1d", 0.5, 0.5, 0.5]], "relaxed_in": "r²SCAN", "starting_structure": "a calculated one from the Alexandria database"}, "values": {"mean_charges_e": {"Sr": 1.31, "Au": -1.43, "In": -1.2}, "mean_basin_volumes_Å3": {"Sr": 20.7, "Au": 37.4, "In": 43.2}}, "ground_state": {"method": "r²SCAN", "program": "our DFT code", "energy_above_hull_meV_per_atom": 58, "magnetic_order": "none"}, "run_times": {"this_property": ["Our DFT code, r²SCAN single point with Bader charges (4 atoms, 1,690 k-points): 18 s on 4 vCPUs (AMD EPYC)."]}}